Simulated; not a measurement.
{"formula": "RbIBr4", "space_group": "C2/c", "property": "refractive index and optical absorption", "method": {"name": "r²SCAN+rVV10 by independent particles, moved to HSE06's gap, without excitons, local fields, phonons or spin–orbit coupling", "program": "dft", "known_error": "In our tests on 54 crystals with direct gaps over 1.2 eV, it missed the refractive index measured below the gap by 3% on average, while Abbe numbers were about a quarter too high, and absorption near the edge was often only half the measured."}, "notes": ["Local fields, which are strong in a molecule or a molecular ion, would lower the index most along its bonds, and can halve the birefringence. If p, d or f levels of I form a band edge, spin–orbit coupling mixes them, which can brighten a weak or forbidden transition, though not one that parity forbids, and can shrink the spread between polarisations.", "The onsets share the error of HSE06's gap. In our tests on 150 semiconductors to which it gave 1 to 4 eV, HSE06 missed the measured gap by 0.3 eV on average, and was up to about 1 eV too narrow in ionic ones.", "Coordinates of k are in the reciprocal axes of the conventional cell.", "The remaining notes are on the crystal's structure and ground state.", "The gap of a halide in r²SCAN+rVV10 is typically 25 to 35% too narrow, by our tests."], "caution": "Some of these results are doubtful; see the notes after them.", "structure": {"cell": {"a": 12.978, "b": 5.97, "c": 11.077, "beta": 97.97}, "sites": [["Rb", "4e", 0, 0.2483, 0.25], ["I", "4c", 0.25, 0.25, 0], ["Br", "8f", 0.0448, 0.2458, 0.9217], ["Br", "8f", 0.2276, 0.0943, 0.6529]], "relaxed_in": "r²SCAN+rVV10", "starting_structure": "a calculated one from the Alexandria database"}, "values": {"refractive_index_at_long_wavelengths": 2.29, "electronic_permittivity": 5.26, "refractive_index_at_589_nm": 2.55, "refractive_index_at_589_nm_by_polarisation": {"at 12° from c": 2.28, "along b": 2.47, "at 20° from a": 2.86}, "birefringence_at_long_wavelengths": 0.444, "birefringence_at_589_nm": 0.582, "abbe_number": 5.8, "onset_of_direct_absorption_at_1_per_μm_eV": 2.98, "onset_above_band_gap_eV": 0.13, "onset_of_direct_absorption_at_10_per_μm_eV": 3.3, "direct_absorption_at_589_nm_per_μm": 0, "efficiency_of_an_ideal_solar_cell_0.5_μm_thick_by_direct_absorption_percent": 5.0}, "ground_state": {"method": "r²SCAN+rVV10", "program": "dft", "energy_above_hull_meV_per_atom": 0, "magnetic_order": "none"}, "notes_on_the_results": {"notes": ["Every transition is moved up by 0.73 eV, which makes the least direct gap 2.86 eV, as in HSE06. That is also its band gap, to within 0.02 eV.", "The transition across r²SCAN+rVV10's least direct gap, at a point near k = (0.5, 0.39, 0.17), is weak: its Kane energy 2|p|²/m is 0.02 eV, as a mean over polarisations. The first transition at that point whose mean Kane energy is 1 eV or more lies 0.60 eV higher.", "Some polarisation reaches 1 per μm at 2.89 eV, and at 3.11 eV all of them do, a spread of 0.22 eV. The first polarisation lies along b and the last at 26° from c, 90° apart.", "Up to 10 eV, the mean ε₂, smoothed by 0.1 eV, has a peak of 15 at 3.6 eV.", "Sunlight (AM1.5G) offers 2.8 mA/cm² above the band gap of 2.85 eV, of which a film 500 nm thick on a mirror, with no reflection at its front, absorbs 2.2. With only the radiative loss of a perfect absorber with that gap, a film's efficiency would be 5.0%.", "Spin–orbit coupling, which is left out, narrows the least direct gap by 0.09 eV, and may move the onsets by as much."]}, "run_times": {"this_property": ["HSE06 single point with band energies (12 atoms, 24 k-points, bands at 6 k-points): 12 s on 16 vCPUs (AMD EPYC).", "r²SCAN+rVV10 single point with independent-particle optics (12 atoms, 50 k-points, 127 bands, k·p interpolation between the k-points): 64 s on 4 vCPUs (Intel Xeon).", "r²SCAN+rVV10 single point with independent-particle optics (12 atoms, 50 k-points, 1 k-point for the optics, 25 empty bands): 44 s on 4 vCPUs (Intel Xeon).", "Together these used 10 vCPU-minutes."]}}